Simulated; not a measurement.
{"formula": "La5YSn3", "space_group": "P6_3/mcm", "property": "orbital make-up of the electronic states", "method": {"name": "r²SCAN, with Löwdin's projections of the states", "program": "our DFT code", "known_error": "In our tests on 61 crystals, our DFT code and VASP agreed within 0.05 eV on a centre and 1 point on a share nine times in ten, but another choice of orbitals often changes a share by 10 to 60% of itself, and typically moves a centre by 0.1 eV, or by 0.3 for an early metal's d and 0.7 for a metal's p."}, "notes": ["Our DFT code projects the states on free atoms' orbitals, made orthogonal by Löwdin's method, and our own script averages over energy, so counts and shares are approximate.", "A shell's centre is the mean energy of the middle 80% of its filled states, over all its element's atoms, and its marks are the means around their 10% and 90% points. Its count includes its share of the bonds, so a formally empty shell has one too.", "Energies are from the Fermi level, and states are counted down to −12 eV, or −17 for La 5d, Y 4d, Sn 5s and Sn 5p. A shell may have gaps between its marks, so its centre is a mean and needn't be a level. Weight in a distant band can pull a mark far out, and the centre too.", "Densities of states are of both spins, and are converged to about 5%, except beside narrow peaks and in dips. Those at the Fermi level are averaged over about 0.1 eV, so beside a steep edge they take in its tail.", "The rest of the states lies in shells that aren't named, such as most elements' outer s, or in no orbital, as between the atoms. Most metals' empty p shells aren't projected on, so their neighbours' counts and shares take in part of that weight.", "The d shells of La and Y are wide enough to take in part of the neighbours' states, so their weight in the filled states and at the Fermi level can be too high.", "The f shell of La is empty in the free atom, so its count is mixed in from other states, and its weight in the filled states and at the Fermi level depends much on the projection.", "These states are calculated without spin–orbit coupling, which would split Sn 5p.", "The remaining notes are on the crystal's structure and ground state.", "r²SCAN can give a metal moments that are too large, or that the real one lacks, and can choose the wrong order."], "values": {"filled_shells": {"La 5d": {"electrons_per_atom": 2.2, "centre_eV": -1.51, "lower_mark_eV": -4.7, "upper_mark_eV": -0.3}, "La 4f": {"electrons_per_atom": 0.1, "centre_eV": -1.07, "lower_mark_eV": -3.0, "upper_mark_eV": -0.1}, "Y 4d": {"electrons_per_atom": 1.9, "centre_eV": -1.27, "lower_mark_eV": -4.1, "upper_mark_eV": -0.1}, "Sn 5s": {"electrons_per_atom": 1.3, "centre_eV": -7.11, "lower_mark_eV": -7.4, "upper_mark_eV": -6.4}, "Sn 5p": {"electrons_per_atom": 2.9, "centre_eV": -1.85, "lower_mark_eV": -2.8, "upper_mark_eV": -1.0}}, "states_at_the_fermi_level_per_eV_per_atom": 0.67, "mean_states_per_eV_per_atom_in_ranges_from_the_fermi_level": {"−1.5 to 0 eV": 0.77, "−0.3 to 0 eV": 0.74, "0 to 0.3 eV": 0.57, "0 to 1.5 eV": 1.14}, "shares_at_the_fermi_level_percent": {"La 5d": 58, "Y 4d": 19, "Sn 5p": 8, "La 4f": 7, "Sn 5s": 1, "the rest": 7}, "states_at_the_fermi_level_per_eV_per_atom_of_its_element": {"La 5d": 0.7, "La 4f": 0.088, "Y 4d": 1.14, "Sn 5s": 0.017, "Sn 5p": 0.17}}, "structure": {"cell": {"a": 9.818, "c": 6.886}, "sites": [["La", "4d", "1/3", "2/3", 0], ["La", "6g", 0.3369, 0, 0.25], ["Y", "2b", 0, 0, 0], ["Sn", "6g", 0.6751, 0, 0.25]], "relaxed_in": "r²SCAN", "starting_structure": "a calculated one from the Alexandria database"}, "ground_state": {"method": "r²SCAN", "program": "our DFT code", "energy_above_hull_meV_per_atom": 59, "magnetic_order": "ferromagnetic"}, "notes_on_the_results": {"notes": ["Within 1.5 eV of the Fermi level the density of states, per eV and atom and averaged over about 0.1 eV, is highest (1.81) at the upper end of that range. Within 1.5 eV of the Fermi level it is lowest (0.48) at −0.85 eV."]}, "run_times": {"this_property": ["Our DFT code, r²SCAN single point with density of states, 2 runs (18 atoms, 640-point k-mesh for the density of states, spin-polarised): 2.7 min (80 k-points) and 3.9 min (392 k-points) on 16 vCPUs (Intel Xeon)."]}}